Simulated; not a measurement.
{"formula": "In3AsTe3", "space_group": "Cm", "property": "refractive index and optical absorption", "method": {"name": "r²SCAN+rVV10 by independent particles, moved to HSE06's gap, without excitons, local fields, phonons or spin–orbit coupling", "program": "dft"}, "notes": ["The remaining notes are on the crystal's structure and ground state.", "The ground state's two gaps alone don't show whether spin–orbit coupling has inverted the bands."], "caution": "Some of these results are doubtful; see the notes after them.", "structure": {"cell": {"a": 14.464, "b": 4.342, "c": 7.576, "beta": 99.46}, "sites": [["In", "2a", 0, 0, 0], ["In", "2a", 0.2426, 0, 0.7737], ["In", "2a", 0.4944, 0, 0.5207], ["As", "2a", 0.4293, 0, 0.8245], ["Te", "2a", 0.1902, 0, 0.1024], ["Te", "2a", 0.6896, 0, 0.5344], ["Te", "2a", 0.9117, 0, 0.3128]], "relaxed_in": "r²SCAN+rVV10", "starting_structure": "a calculated one, made by putting other elements into a structure from the Materials Project or the Crystallography Open Database and relaxing it with the learned potential PET-OMat"}, "values": {"refractive_index_at_589_nm": null, "onset_of_direct_absorption_at_1_per_μm_eV": null}, "ground_state": {"method": "r²SCAN+rVV10", "program": "dft", "energy_above_hull_meV_per_atom": 8, "magnetic_order": "none"}, "notes_on_the_results": {"notes": ["The unshifted direct gap is under 0.15 eV. The dipoles grow as one over that gap, and a shift doesn't shrink them, so the absorption near the edge can be far too high. So none of the figures in these notes is given as a value.", "Optical spectrum by independent particles, in the DFT code with r²SCAN+rVV10, without excitons, local fields, phonons or spin–orbit coupling. Every transition is moved up by 0.34 eV, which makes the least direct gap 0.45 eV, as in HSE06. That is also its band gap.", "The transition across r²SCAN+rVV10's least direct gap, at Γ, is weak: its Kane energy 2|p|²/m is 0.85 eV, as a mean over polarisations. The first one at that point whose mean Kane energy is 1 eV or more lies 0.70 eV higher.", "Averaged over polarisations, absorption reaches 1 per μm (10⁴ cm⁻¹) at 1.13 eV, which is 0.68 eV above the band gap of 0.45 eV, and 10 per μm at 2.01 eV. At 589 nm (2.10 eV) it is 12 per μm. Direct absorption that is under 1 per μm, but can still matter in a thick piece, begins at the least direct gap of 0.45 eV.", "Some polarisation reaches 1 per μm at 0.45 eV, and at 1.27 eV all of them do, a spread of 0.82 eV.", "Up to 7 eV, the mean ε₂ has peaks of 0.82 at 0.6 eV, 10 at 3.0 eV and 15 at 4.7 eV.", "With the ions held, the mean permittivity is 10.23 in the static limit, for a long-wave index of 3.20 and a birefringence of 0.046. At 589 nm the mean refractive index is 3.61 (3.36 along b, 3.67 at 39° from c and 3.81 at 30° from a), with a birefringence of 0.448. That photon's energy lies above the direct gap, so the index there is the real part of a complex one, and can change fast with the wavelength. The mean index rises by 0.2332 from 656 to 486 nm, for an Abbe number of 11.2, which doesn't count, since the crystal absorbs at or near those wavelengths.", "Sunlight (AM1.5G) offers 66.8 mA/cm² above the band gap of 0.45 eV, of which a film 500 nm thick on a mirror, with no reflection at its front, absorbs 53.9. With only the radiative loss of a perfect absorber with that gap, the film's efficiency would be 9.7%.", "The shift exceeds the gap that it corrects, so the strength of the absorption near the edge is uncertain. If p, d or f levels of Te form a band edge, spin–orbit coupling mixes them, which can brighten a weak or forbidden transition, though not one that parity forbids, and can shrink the spread between polarisations.", "The remaining notes are on the crystal's structure and ground state.", "In r²SCAN+rVV10, a gap as narrow as this crystal's is often half the real one, or less."], "on_the_method": {"known_error": "Our tests don't cover a spectrum that fails its checks."}}, "run_times": {"this_property": ["HSE06 single point with band energies, 2 runs (7 atoms, 72 k-points): 87 s (bands at 1 k-point) and 2.6 min (bands at 5 k-points) on 16 vCPUs (AMD EPYC).", "r²SCAN+rVV10 single point with independent-particle optics, 2 runs (7 atoms, 128 k-points): 46 s (1 k-point for the optics, 10 empty bands) and 18 min (41 empty bands) on 4 vCPUs (Intel Xeon).", "Together these used 2.3 vCPU-hours."]}}